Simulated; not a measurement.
{"formula": "Be2PN3", "space_group": "Cmc2_1", "property": "point defect", "of": {"defect": "interstitial N"}, "method": {"name": "HSE06 supercell at one k-point, with the atoms held where r²SCAN left them after a search in PBEsol, and corrected for its size", "program": "VASP 6.6.1, with our DFT code for the band gap and the permittivities, and pydefect 0.10.1 for the correction"}, "notes": ["Charges from +5 to −3 were calculated, in a supercell of 96 atoms whose images lie 9.7 Å apart. There, at one mean-value k-point, away from Γ, VASP relaxed 30 defect structures with PBEsol, and then, with r²SCAN, the best at each charge that the defect held. A relaxation stops, often at its first step in the second functional, once it is predicted to gain under 4 meV more in the first or 8 meV in the second, and that gain is counted. One that runs out of steps may have up to 50 meV left. The size correction (after Kumagai and Oba) uses a static permittivity of 8.3 to 9.4 by axis.", "Each charge's spin was chosen at a k-point that splits degenerate levels, and in PBEsol unless another came close there, so a higher one may be the true one. Only its likeliest places were calculated, so a lower one may have been missed. Only the nearest neighbours are listed, so longer bonds may be left out.", "The remaining notes are on the crystal's structure and ground state.", "The gap in r²SCAN is typically 20 to 30% too narrow, by our tests."], "caution": "Some of these results are doubtful; see the notes after them.", "structure": {"cell": {"a": 8.428, "b": 4.873, "c": 4.564}, "sites": [["Be", "8b", 0.1714, 0.1613, 0], ["P", "4a", 0, 0.3236, 0.484], ["N", "4a", 0, 0.3509, 0.8554], ["N", "8b", 0.16, 0.1733, 0.3794]], "relaxed_in": "r²SCAN", "starting_structure": "a calculated one, made by putting other elements into a structure from the Materials Project or the Crystallography Open Database and relaxing it with the learned potential PET-OMat"}, "values": {"host_band_gap_eV": 6.33, "stable_charges": [2, 1, 0, -1, -3], "transition_levels": [{"charges": "+2/+1", "above_valence_band_eV": 1.58, "below_conduction_band_eV": 4.74}, {"charges": "+1/0", "above_valence_band_eV": 1.8, "below_conduction_band_eV": 4.53}, {"charges": "0/-1", "above_valence_band_eV": 2.44, "below_conduction_band_eV": 3.89}, {"charges": "-1/-3", "above_valence_band_eV": 5.62, "below_conduction_band_eV": 0.71}]}, "ground_state": {"method": "r²SCAN", "program": "our DFT code", "energy_above_hull_meV_per_atom": 0, "magnetic_order": "none"}, "notes_on_the_results": {"notes": ["VASP then ran HSE06 on nine of the defect's structures and on the perfect cell, with the atoms held. Those are the states that were stable in r²SCAN or might become so, and the hybrid hasn't tested any other charge. The valence-band top is the perfect cell's highest level, moved by r²SCAN's step from its k-point to the true top, and the gap of 6.3 eV is HSE06's by our DFT code.", "As the Fermi level rises through the gap, the defect's charge goes from +2 to +1, then 0, then −1, then −3. (+2/+1) lies 1.58 eV above the valence-band top and 4.74 eV below the conduction-band bottom. (+1/0) lies 1.80 eV above the valence-band top and 4.53 eV below the conduction-band bottom. (0/−1) lies 2.44 eV above the valence-band top and 3.89 eV below the conduction-band bottom. (−1/−3) lies 5.62 eV above the valence-band top and 0.71 eV below the conduction-band bottom. It takes more than one electron at once (negative U), and there the charge −2 lies 0.83 eV higher.", "Counting from the valence-band top, the study from r²SCAN's energies, in the same gap, has (+2/+1) at 1.70 eV; (+1/0) at 1.73 eV; (0/−1) at 2.64 eV; (−1/−3) at 5.69 eV.", "At a charge of −3, it has 2 Be at 1.56 to 1.69 Å and 2 P at 1.65 Å, and one N atom has moved 0.8 Å away from it. At a charge of −1, it has 1 N at 1.37 Å, 1 P at 1.61 Å and 1 Be at 1.64 Å. At a charge of 0, with one unpaired electron and 50% of the atoms' spin on one N, it has 1 N at 1.32 Å. At a charge of +1, it has 2 N at 1.51 to 1.54 Å and 1 Be at 1.55 Å, and one Be atom has moved 0.8 Å away from it. At a charge of +2, with one unpaired electron and 64% of the atoms' spin on one N, it has 2 N at 1.41 Å and 1 Be at 1.54 Å, and one Be atom has moved 1.0 Å away from it.", "At a charge of +3, HSE06 leaves a force of 0.9 eV/Å, net of any in the perfect cell, on an atom of a localised state that misses being stable by 0.30 eV, so that state might gain up to some tenths of an eV by relaxing.", "The charge +1 is stable by only 0.11 eV, which is within this method's error, so it may not be stable at all. HSE06 often makes so wide a gap too narrow, by a few tenths of an eV or, in the widest, by over 2 eV, so levels may lie further from one edge or both than is given, and one just inside the true gap may be missed."], "on_the_method": {"known_error": "This sort of defect wasn't checked systematically, but donors' levels deeper than 0.1 eV were 0.3 eV from measured ones on average, and anion vacancies' 0.5 eV."}}, "run_times": {"this_property": ["Our DFT code, r²SCAN single point (12 atoms, 90 k-points): 3 s on 4 vCPUs (AMD EPYC 9R45).", "Our DFT code, HSE06 single point with band energies (12 atoms, 64 k-points, bands at 4 k-points): 15 s on 16 vCPUs (AMD EPYC).", "Our DFT code, r²SCAN single point with band energies (12 atoms, 216 k-points, bands at 4 k-points): 4 s on 4 vCPUs (AMD EPYC 9R45).", "Our DFT code, r²SCAN DFPT Γ-point phonons, permittivity and Born charges with their ground state (12 atoms, 90 k-points, further k-points of its own for the field's response): 14 s on 16 vCPUs (AMD EPYC).", "pydefect, finite-size charge corrections, 50 runs: 2 to 4 s each on 4 vCPUs, summing to 1.8 min.", "Its runs, timed or not, include those on the perfect crystal, and the semilocal search for the defect's structures."]}}